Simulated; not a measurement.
{"material": "amorphous Si₅₂Al₄₈ oxynitride with 20% N", "family": "silicate glasses and oxynitrides", "design": {"base": "Si", "second": "Al", "second_percent": 48, "third": null, "third_percent": 0, "fourth": null, "fourth_percent": 0, "nitrogen": 20}, "nominal_atomic_percent": {"Al": 18.46, "N": 12.31, "O": 49.23, "Si": 20.0}, "method": "One cell of this glass, which learned potentials quenched from the melt and DFT then relaxed. One cell's values scatter about the glass's. Springs kept the hot anions from pairing. So fast a quench leaves more disorder than a real glass has, and the composition may really crystallise or unmix. VASP then calculated the cells in r²SCAN+rVV10 at one k-point, without spin. A cell counts as relaxed if no force is over 0.15 eV/Å. A learned potential proposes how the ions follow a strain or a field, and directions in which it slides are pinned. That can leave one cell's modulus a fifth too high. The moduli are Voigt's averages, an upper bound. Neighbours are counted within 1.32 times the cation's usual distance to its three nearest anions, and their means are over the cations. The mean bond length averages each kind of bond's median. The formation energy is from the elements' crystals and molecules, whose runs had their own cutoff and k-meshes, with no correction. The electrons' responses are plain r²SCAN's. The spectrum is of independent electrons on a finer mesh, with the empty bands raised by HSE06's shift. Tauc's line is fitted where α is 30,000 to 200,000 per cm, and no gap is given where it ends well below the cells' lowest transitions. The index is at 633 nm, from ε∞ in a finite field, with that spectrum's dispersion.", "check_against_measurements": {"summary": "Against measurements on dense films and bulk glasses of oxides and oxynitrides, this method's mean error, and its root-mean-square error in a change, were: density 1% low and 5% (45 cases); Young's modulus 18% low and 21% (29 cases); index 1% high and 3% (34 cases); dielectric constant κ 3% low and 37% (76 cases); Tauc gap 13% low and 23% (31 cases, and 1 with no value). Over amorphous materials of all sorts, they were 1% high and 2% for 50 bond lengths, and 1% high and 13% for 53 coordination numbers. No formation energy or thermal conductivity was compared.", "properties": {"density": {"bar": "met", "least_change_taken_as_resolved": "12%"}, "Young's modulus": {"bar": "missed, with an error in a change of 21% (23% among films), against a bar of 11% and 64% for predicting no change", "least_change_taken_as_resolved": "26%"}, "refractive index": {"bar": "missed, with an error in a change of 4.1% among films, against a bar of 3.5% and 19% for predicting no change", "least_change_taken_as_resolved": "7%"}, "dielectric constant κ": {"bar": "missed, with an error in a change of 37% (45% among films), against a bar of 15% and 90% for predicting no change", "least_change_taken_as_resolved": "57%"}, "Tauc gap": {"bar": "missed, with an error in a change of 23%, against a bar of 9% and 39% for predicting no change", "least_change_taken_as_resolved": "26%"}, "mean bond length": {"bar": "missed, with an error in a change of 2.7% among films, against a bar of 2% and 22% for predicting no change", "least_change_taken_as_resolved": "4%"}, "mean coordination number": {"bar": "missed, with an error in a change of 13% (15% among films), against a bar of 10% and 69% for predicting no change", "least_change_taken_as_resolved": "17%"}}}, "atoms_in_the_cell": {"Al": 18, "N": 12, "O": 47, "Si": 19}, "density_g_per_cm3": 2.777, "youngs_modulus_gpa": 136.874, "mean_coordination": 4.216, "mean_bond_length_angstrom": 1.748, "formation_energy_ev_per_atom": -2.629, "bulk_modulus_gpa": 90.032, "shear_modulus_gpa": 54.898, "failures": [], "structure_from_the_learned_potential": {"cubic_cell_side_angstrom": 10.516, "positions_angstrom": {"Al": [[8.198, 7.815, 7.587], [4.282, 2.531, 3.863], [1.971, 8.563, 5.983], [2.499, 5.433, 3.542], [1.037, 2.704, 3.495], [10.455, 6.366, 7.778], [8.028, 0.209, 5.963], [8.862, 10.456, 8.818], [9.919, 3.537, 8.7], [6.363, 2.232, 8.247], [3.207, 6.165, 0.132], [2.342, 0.96, 5.658], [8.512, 5.066, 10.282], [2.163, 4.397, 8.818], [9.612, 7.863, 4.833], [5.531, 1.359, 5.815], [5.558, 5.546, 7.256], [5.278, 4.286, 9.89]], "N": [[5.643, 5.6, 5.402], [9.052, 5.54, 1.347], [2.365, 2.561, 6.676], [3.627, 7.573, 5.877], [2.8, 3.572, 3.272], [2.1, 10.125, 6.818], [3.759, 6.77, 3.37], [9.167, 9.613, 10.441], [0.229, 3.405, 4.993], [6.649, 6.932, 8.005], [9.204, 6.879, 3.382], [0.692, 8.738, 4.682]], "O": [[3.575, 3.34, 9.062], [0.866, 3.303, 9.687], [8.009, 3.927, 5.525], [3.644, 5.344, 7.516], [0.908, 4.627, 7.475], [4.818, 2.402, 2.219], [3.991, 4.554, 0.807], [2.208, 5.19, 5.388], [8.341, 9.156, 4.912], [1.148, 5.839, 2.564], [2.555, 2.29, 0.846], [7.01, 1.51, 6.783], [10.264, 10.204, 2.482], [1.412, 0.937, 4.066], [9.341, 7.031, 6.437], [9.441, 5.239, 8.795], [5.682, 2.983, 4.849], [0.22, 1.057, 0.318], [9.041, 1.356, 5.132], [7.234, 9.377, 2.485], [6.399, 8.189, 10.503], [1.859, 5.808, 9.68], [6.144, 2.703, 10.275], [9.674, 7.679, 8.814], [4.76, 1.55, 7.588], [9.417, 2.787, 7.298], [3.97, 1.16, 4.934], [7.603, 1.157, 9.212], [6.795, 5.42, 10.274], [4.68, 6.175, 9.645], [7.165, 4.714, 3.265], [8.132, 9.599, 7.44], [10.386, 0.452, 8.17], [5.981, 4.02, 8.139], [1.462, 7.106, 7.074], [4.844, 8.887, 2.05], [5.931, 8.13, 4.485], [2.426, 1.0, 8.958], [2.409, 9.359, 2.79], [0.317, 2.969, 1.955], [8.265, 1.276, 1.283], [2.946, 7.595, 0.941], [0.178, 7.622, 0.911], [1.229, 9.122, 9.397], [6.671, 6.871, 2.136], [8.687, 3.275, 10.089], [6.463, 0.127, 4.873]], "Si": [[1.015, 9.869, 3.479], [10.391, 8.482, 10.097], [3.551, 3.226, 1.687], [7.966, 5.98, 2.595], [4.796, 6.997, 4.736], [6.933, 9.299, 4.083], [6.182, 6.849, 9.606], [0.971, 2.436, 0.589], [3.422, 8.14, 2.345], [10.287, 6.495, 2.051], [3.27, 2.057, 8.075], [1.407, 3.829, 6.093], [9.246, 2.846, 5.7], [6.651, 4.364, 4.758], [6.292, 8.345, 1.618], [7.644, 2.095, 0.046], [2.815, 6.302, 6.55], [9.569, 0.228, 1.115], [1.374, 10.39, 8.336]]}}, "structure_relaxed_by_dft": {"cubic_cell_side_angstrom": 10.506, "positions_angstrom": {"Al": [[8.185, 7.812, 7.583], [4.287, 2.507, 3.851], [1.977, 8.551, 5.981], [2.5, 5.429, 3.536], [1.031, 2.705, 3.486], [10.441, 6.362, 7.771], [8.027, 0.209, 5.962], [8.861, 10.455, 8.813], [9.908, 3.534, 8.688], [6.368, 2.23, 8.237], [3.199, 6.172, 0.137], [2.337, 0.964, 5.656], [8.498, 5.059, 10.265], [2.163, 4.401, 8.808], [9.603, 7.851, 4.836], [5.531, 1.355, 5.815], [5.553, 5.535, 7.245], [5.259, 4.278, 9.867]], "N": [[5.638, 5.59, 5.391], [9.044, 5.529, 1.343], [2.368, 2.563, 6.682], [3.628, 7.561, 5.874], [2.805, 3.563, 3.268], [2.109, 10.115, 6.816], [3.766, 6.763, 3.354], [9.155, 9.604, 10.437], [0.231, 3.415, 4.986], [6.632, 6.932, 7.988], [9.201, 6.854, 3.39], [0.692, 8.724, 4.685]], "O": [[3.578, 3.345, 9.067], [0.865, 3.297, 9.671], [8.007, 3.925, 5.507], [3.636, 5.329, 7.51], [0.908, 4.628, 7.467], [4.818, 2.389, 2.205], [3.98, 4.556, 0.808], [2.212, 5.184, 5.376], [8.336, 9.145, 4.915], [1.155, 5.83, 2.555], [2.548, 2.282, 0.847], [7.016, 1.509, 6.773], [10.246, 10.194, 2.489], [1.406, 0.943, 4.066], [9.328, 7.022, 6.437], [9.433, 5.233, 8.784], [5.679, 2.972, 4.838], [0.211, 1.059, 0.326], [9.042, 1.348, 5.117], [7.24, 9.373, 2.482], [6.385, 8.186, 10.495], [1.846, 5.803, 9.687], [6.131, 2.706, 10.267], [9.663, 7.676, 8.808], [4.764, 1.552, 7.581], [9.413, 2.782, 7.285], [3.967, 1.151, 4.933], [7.596, 1.156, 9.205], [6.782, 5.418, 10.258], [4.664, 6.177, 9.632], [7.144, 4.694, 3.241], [8.13, 9.594, 7.44], [10.384, 0.461, 8.169], [5.973, 4.011, 8.122], [1.456, 7.097, 7.069], [4.846, 8.898, 2.06], [5.932, 8.119, 4.489], [2.435, 0.998, 8.961], [2.408, 9.361, 2.798], [0.314, 2.988, 1.948], [8.249, 1.278, 1.292], [2.952, 7.614, 0.93], [0.177, 7.617, 0.918], [1.231, 9.114, 9.392], [6.665, 6.866, 2.14], [8.678, 3.269, 10.075], [6.457, 0.129, 4.865]], "Si": [[1.005, 9.859, 3.485], [10.383, 8.476, 10.093], [3.546, 3.221, 1.683], [7.96, 5.966, 2.592], [4.792, 6.986, 4.73], [6.931, 9.291, 4.081], [6.168, 6.849, 9.589], [0.964, 2.439, 0.585], [3.422, 8.145, 2.342], [10.275, 6.481, 2.051], [3.278, 2.057, 8.078], [1.409, 3.826, 6.089], [9.242, 2.842, 5.685], [6.643, 4.354, 4.743], [6.289, 8.342, 1.619], [7.628, 2.095, 0.05], [2.81, 6.293, 6.544], [9.55, 0.224, 1.122], [1.384, 10.383, 8.33]]}}, "run_times": ["melt and quench on the learned potential PET-MAD-S 1.6 (with VASP's single points, to correct its pressure), 6 runs (96 to 99 atoms): 6,358 to 6,654 s each on 4 vCPUs (AMD EPYC).", "r²SCAN+rVV10 relaxation in VASP, 6 runs (96 to 99 atoms): 210 to 625 s each on 16 vCPUs (AMD EPYC, Intel Xeon).", "r²SCAN response to a field in VASP, 4 runs (96 to 99 atoms): 762 to 1,176 s each on 16 vCPUs (AMD EPYC).", "r²SCAN+rVV10 force constants in VASP, 4 runs (96 to 99 atoms): 325 to 838 s each on 16 vCPUs (AMD EPYC, Intel Xeon).", "r²SCAN+rVV10 elastic constants in VASP, 6 runs (96 to 99 atoms): 474 to 1,019 s each on 16 vCPUs (AMD EPYC, Intel Xeon).", "HSE06 levels in VASP, 4 runs (96 to 99 atoms): 83 to 252 s each on 16 vCPUs (AMD EPYC).", "r²SCAN optical spectrum in VASP, 4 runs (96 to 99 atoms): 350 to 772 s each on 16 vCPUs (AMD EPYC)."]}